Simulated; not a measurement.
{"formula": "C5H6N2O2S", "space_group": "P-1", "property": "relaxed structure and formation energy", "method": {"name": "r²SCAN+rVV10", "program": "dft", "known_error": "On molecular and organic crystals with hydrogen in our tests, none with a Hubbard U, it put 14 formation energies 0.1 eV per atom below their measured enthalpies, and made volumes 5% too small, on average. Its competing phases and elements may have used any of our builds. Put on one zero, their energies agreed within 0.13 meV per atom in nine of ten, but about one magnetic run in fifty ended in another state."}, "notes": ["The hull is built from a list of measured and predicted phases of these elements, in the same method. Most of those were relaxed by a learned potential and then loosely by DFT, which in a few left the potential's cell as it was.", "The formation energy leaves out zero-point energy, which matters with so much hydrogen, and in our tests those of compounds rich in N–H bonds lay 0.06 to 0.19 eV per atom below their measured enthalpies.", "The cohesive energy is relative to free atoms, and not to free molecules.", "An organic compound can lie far above the hull and still keep, since its bonds change only over high barriers.", "The groups are judged by their atoms' distances, and leave out bonds to metals.", "A label such as C1 counts that element's sites, in the structure's order.", "The formation energy is relative to graphite, H₂ molecules, O₂ molecules, N₂ molecules and orthorhombic S₈.", "In a crystal of molecules, the gap in r²SCAN+rVV10 was typically 35 to 45% narrower than by G₀W₀ in our tests."], "values": {"formation_energy_eV_per_atom": -0.328, "energy_above_hull_meV_per_atom": 174, "cohesive_energy_eV_per_atom": 4.76, "band_gap_eV": 2.67, "gap_is_direct": false, "least_direct_gap_eV": 2.81, "density_g_per_cm3": 1.65, "volume_Å3_per_atom": 9.92, "magnetic_order": "none", "covalent_groups_of_non_metals_per_formula_unit": {"C5H6N2O2S": 1}, "dimensions_of_bonding": 0, "is_polar": false, "nearest_neighbours_Å": {"H–N": 1.03, "C–H": 1.09, "C–O": 1.21, "C–N": 1.37, "C–S": 1.65}, "neighbours": {"C1": "3 H at 1.09 Å and 1 C at 1.49 Å", "C2 and C5": "1 O at 1.21 to 1.23 Å, 1 N at 1.38 to 1.39 Å and 1 C at 1.49 to 1.50 Å", "C3": "2 H at 1.09 Å (109° apart), 1 N at 1.47 Å and 1 C at 1.50 Å (N–C–C 103°)", "C4": "2 N at 1.37 and 1.39 Å (106° apart) and 1 S at 1.65 Å", "H1, H2, H3, H4 and H6": "1 C at 1.09 Å", "H5": "1 N at 1.03 Å, facing 1 O at 1.76 Å (N–H···O 164°)", "O1 and O2": "1 C at 1.21 to 1.23 Å", "N1": "3 C (2 at 1.39 and 1 at 1.47 Å)", "N2": "1 H at 1.03 Å and 2 C at 1.37 and 1.38 Å (C–N–C 114°)", "S": "1 C at 1.65 Å"}, "lowest_mixture_of_other_formulas": [{"formula": "NH4CH2O2N", "space_group": "Ibam", "share_of_atoms": 0.295, "formation_energy_eV_per_atom": -0.731, "structure_is_from": "the Materials Project"}, {"formula": "C", "share_of_atoms": 0.286}, {"formula": "(NH4)2SO4", "space_group": "Pna2_1", "share_of_atoms": 0.268, "formation_energy_eV_per_atom": -0.92, "structure_is_from": "the Materials Project"}, {"formula": "(NH4)2S5", "space_group": "P2_1/c", "share_of_atoms": 0.134, "formation_energy_eV_per_atom": -0.3, "structure_is_from": "the Materials Project"}, {"formula": "N2", "space_group": "P4_2/mnm", "share_of_atoms": 0.018, "formation_energy_eV_per_atom": -0.047, "structure_is_from": "the Materials Project"}], "energy_above_that_mixture_meV_per_atom": 174}, "measured": ["Measured at 123 K: a = 4.987 Å, b = 5.572 Å, c = 12.318 Å, α = 100.67°, β = 97.48° and γ = 95.00° (Taniguchi et al., X-ray Structure Analysis Online, 2009; COD 1551814). The relaxed volume is 4.2% smaller. In the measured cell, the relaxed fractional coordinates put every atom but H within 0.07 Å of its measured place, and every H within 0.23 Å. A measured place of H is often rough, above all where it was found with X-rays, which hardly see H and put it too near the atom that it is bonded to.", "Measured: volume 10.03 Å³/atom (100 K, diffraction)."], "structure": {"cell": {"a": 4.88, "b": 5.576, "c": 12.061, "alpha": 100.46, "beta": 98.18, "gamma": 94.62}, "sites": [["C", "2i", 0.0211, 0.272, 0.1245], ["C", "2i", 0.0409, 0.6563, 0.7575], ["C", "2i", 0.323, 0.6925, 0.6077], ["C", "2i", 0.3989, 0.016, 0.7674], ["C", "2i", 0.4297, 0.1336, 0.3965], ["H", "2i", 0.1098, 0.0974, 0.1127], ["H", "2i", 0.1675, 0.417, 0.1103], ["H", "2i", 0.1687, 0.7542, 0.9384], ["H", "2i", 0.1564, 0.6998, 0.5377], ["H", "2i", 0.276, 0.789, 0.2888], ["H", "2i", 0.3698, 0.5031, 0.6018], ["O", "2i", 0.0785, 0.5267, 0.3097], ["O", "2i", 0.2768, 0.1454, 0.4677], ["N", "2i", 0.2442, 0.7923, 0.7183], ["N", "2i", 0.4077, 0.9492, 0.3015], ["S", "2i", 0.3703, 0.2132, 0.8835]], "relaxed_in": "r²SCAN+rVV10", "before_relaxation": {"source": "a measured one from the Crystallography Open Database", "space_group": "P-1", "cell": {"a": 4.987, "b": 5.572, "c": 12.318, "alpha": 100.67, "beta": 97.48, "gamma": 95}, "sites": [["C", "2i", 0.0148, 0.261, 0.124], ["C", "2i", 0.0458, 0.6639, 0.7598], ["C", "2i", 0.3224, 0.6962, 0.6108], ["C", "2i", 0.404, 0.0207, 0.7683], ["C", "2i", 0.4325, 0.1318, 0.3947], ["H", "2i", 0.0764, 0.1083, 0.1094], ["H", "2i", 0.1343, 0.4007, 0.1099], ["H", "2i", 0.1535, 0.7641, 0.9262], ["H", "2i", 0.1732, 0.7062, 0.5513], ["H", "2i", 0.279, 0.8197, 0.2788], ["H", "2i", 0.3489, 0.5228, 0.5982], ["O", "2i", 0.0732, 0.5186, 0.3051], ["O", "2i", 0.2839, 0.1467, 0.4648], ["N", "2i", 0.2477, 0.7985, 0.7206], ["N", "2i", 0.4078, 0.9464, 0.3009], ["S", "2i", 0.3834, 0.2182, 0.883]]}}, "notes_on_the_results": {"notes": ["DFT reaches this structure both by itself and after a learned potential has taken the relaxation's first steps. No distortion of lower symmetry was looked for, except any that an order of spins or orbitals brings, so the crystal may be unstable against one.", "The strongest bonds, judged by their lengths, form separate C₅H₆O₂N₂S groups, and the shortest contact between those is H–O at 1.76 Å. Between atoms other than H it is O–N at 2.77 Å.", "Another structure of this formula, a measured one (COD 4506726) in space group P-1 too, made of separate C₅H₆O₂N₂S molecules whose atoms are bonded differently, lies 81 meV per atom above the crystal.", "No moments survive from a start with parallel spins.", "The band gap is indirect, from Γ to a point near k = (0.41, 0.25, −0.16). The least direct gap lies at a point near k = (0.5, −0.5, 0.11). Here k is in the reciprocal axes of the conventional cell."]}, "run_times": {"relaxation_and_ground_state": ["The learned potential PET-MAD, first guess at the structure, which DFT may not use (32 atoms): 22 s on 4 vCPUs (AMD EPYC).", "r²SCAN+rVV10 single point, 2 runs (32 atoms, 32 k-points, spin-polarised): 14 to 16 s each on 16 vCPUs (Intel Xeon).", "r²SCAN+rVV10 relaxation, 5 runs (32 atoms): from 13 s (32 k-points, 2 steps) to 26 s (32 k-points, 13 steps) on 16 vCPUs, summing to 78 s.", "r²SCAN+rVV10 single point with band energies, 3 runs (32 atoms, 32 k-points): from 5 s (bands at 30 k-points) to 16 s (bands at 130 k-points) on 16 vCPUs, summing to 33 s.", "Together these used 39 vCPU-minutes."]}}